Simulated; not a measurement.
{"formula": "Ga3AlAs4", "space_group": "P-43m", "property": "point defect", "of": {"defect": "Al on Ga's site"}, "method": {"name": "HSE06 supercell at one k-point, with the atoms relaxed from where r²SCAN left them after a search in PBEsol, and corrected for its size, with r²SCAN's changes of energy in a larger supercell of 96 atoms", "program": "VASP 6.6.1, with our DFT code for the band gap and the permittivities, and pydefect 0.10.1 for the correction", "known_error": "This sort of defect wasn't checked systematically, but donors' levels deeper than 0.1 eV were 0.3 eV from measured ones on average, and anion vacancies' 0.5 eV; those tests had no larger supercell and no relaxation in the hybrid."}, "notes": ["An electron that might trap itself beside it wasn't sought. Only the nearest neighbours are listed, so longer bonds may be left out.", "The remaining notes are on the crystal's structure and ground state.", "The gap in r²SCAN is typically 20 to 30% too narrow, by our tests."], "values": {"host_band_gap_eV": 1.66, "stable_charges": [0], "transition_levels": []}, "structure": {"cell": {"a": 5.671}, "sites": [["Ga", "3c", 0, 0.5, 0.5], ["Al", "1a", 0, 0, 0], ["As", "4e", 0.2498, 0.2498, 0.2498]], "relaxed_in": "r²SCAN", "starting_structure": "an ordered model of a disordered alloy, made by putting other elements into a structure from the Materials Project or the Crystallography Open Database and relaxing it with the learned potential PET-OMat"}, "ground_state": {"method": "r²SCAN", "program": "our DFT code", "energy_above_hull_meV_per_atom": 3, "magnetic_order": "none"}, "notes_on_the_results": {"notes": ["Charges from +2 to −2 were calculated, in a supercell of 48 atoms whose images lie 9.8 Å apart. There, at one mean-value k-point, away from Γ, VASP relaxed 14 defect structures with PBEsol, and then, with r²SCAN, the best at each charge that the defect held. A relaxation stops, often at its first step in the second functional, once it is predicted to gain under 4 meV more in the first or 8 meV in the second, and that gain is counted. One that runs out of steps may have up to 50 meV left. The size correction (after Kumagai and Oba) uses a static permittivity of 12.6.", "VASP then relaxed the perfect cell and two of the defect's structures in HSE06, on the same lattice. The perfect cell's atoms hardly moved. The valence-band top is the perfect cell's highest level, moved by r²SCAN's step from its k-point to the true top, and the gap of 1.7 eV is HSE06's by our DFT code.", "With r²SCAN, VASP also relaxed the states that are stable or nearly so in a larger supercell, of 96 atoms whose images lie 13.9 Å apart, and corrected them likewise. That changed their energies by 0.00 eV at 0. HSE06 wasn't run in that cell, and its energies at those charges are given the same changes.", "The defect is neutral at every Fermi level, with no level found in the gap. No positive state was found to be stable in the gap. No negative state was found to be stable in the gap.", "Counting from the valence-band top, the study from r²SCAN's energies, in the same gap, has no level in the gap.", "At a charge of 0, it has 4 As at 2.45 Å, where Ga had 4 As at 2.46 Å.", "The defect's own relaxation in HSE06 gained 0.05 eV at +2 and 0.00 eV at 0."]}, "run_times": {"this_property": ["Our DFT code, r²SCAN single point (8 atoms, 54 k-points): 5 s on 4 vCPUs (AMD EPYC).", "Our DFT code, HSE06 single point with band energies (8 atoms, 5×5×5 k-mesh, bands at 1 k-point): 34 s on 16 vCPUs (AMD EPYC).", "Our DFT code, r²SCAN single point with band energies (8 atoms, 5×5×5 k-mesh, bands at 4 k-points): 5 s on 4 vCPUs (AMD EPYC).", "Our DFT code, r²SCAN DFPT Γ-point phonons, permittivity and Born charges with their ground state (8 atoms, 128 k-points, 432-point k-mesh for the density and further k-points of its own for the field's response): 35 s on 16 vCPUs (AMD EPYC).", "pydefect, finite-size charge corrections, 15 runs: 2 to 3 s each on 4 vCPUs, summing to 35 s.", "Its runs, timed or not, include those on the perfect crystal, and the semilocal search for the defect's structures."]}}